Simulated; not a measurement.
{"formula": "TiGe2", "space_group": "Fddd", "property": "phonon spectrum", "method": {"name": "harmonic phonons by finite displacements in r²SCAN", "program": "The DFT code for the forces and phonopy 4.13 for the interpolation, with our own scripts for the force constants and sums", "known_error": "In our tests on crystals that r²SCAN makes metals without moments, the entropy at 298 K was typically 2% from the measured one and at worst 13% too low (13 crystals), the highest optical frequency at Γ, without any longitudinal shift, typically 4% and at worst 14% (14), and the zone's boundary wasn't tested."}, "notes": ["The force constants are from frozen waves at 10 distinct wavevectors, on a superlattice that is at least 12 Å across.", "The electrons are smeared by 0.15 eV, which weakens any anomaly that comes from the Fermi surface.", "The sums over the modes are given whether or not the crystal survives to each temperature, and leave out anharmonicity, thermal expansion and the electrons' part.", "The k-points can move a metal's low modes far: in our tests a denser mesh raised one by half in one metal, and made a large imaginary one real in another.", "An instability that the Fermi surface causes between the calculated wavevectors could be missed, as could a weak one to a uniform strain.", "The Debye temperature is that of a Debye spectrum with the same mean frequency, and can lie far from the usual one, which rests on the sound waves.", "The dispersion's lines are in the reciprocal axes of the conventional cell, and run from Γ up to the wave that doubles the primitive cell. A point with * is interpolated, which is least sure for the lowest branches, and can make a real mode imaginary.", "Wavevectors q are in the reciprocal axes of the conventional cell. After ≡ comes the shortest equivalent one.", "The remaining notes are on the crystal's structure and ground state.", "A real form can lie above another if it is made at high pressure or temperature. DFT can also misrank two forms, as r²SCAN puts rutile above anatase, and hcp Co above bcc."], "caution": "The crystal's structure or ground state is in some doubt; see the notes after the results.", "structure": {"origin_choice": 2, "cell": {"a": 5.031, "b": 8.618, "c": 8.755}, "sites": [["Ti", "8a", 0.125, 0.125, 0.125], ["Ge", "16f", 0.125, 0.4572, 0.125]], "relaxed_in": "r²SCAN", "starting_structure": "a calculated one from the Materials Project"}, "values": {"has_imaginary_modes": false, "highest_frequency_cm-1": 313, "optical_frequencies_at_gamma_cm-1": [99, 132, 141, 143, 145, 145, 181, 183, 197, 214, 226, 256, 275, 295, 313], "frequencies_at_zone_boundary_cm-1": {"q = (0, 0, 1)": [86, 86, 126, 126, 130, 130, 172, 172, 200, 200, 217, 217, 230, 230, 249, 249, 273, 273], "q = (0, 1, 0)": [86, 86, 115, 115, 132, 132, 143, 143, 156, 156, 202, 202, 221, 221, 266, 266, 307, 307], "q = (1/2, 1/2, 1/2)": [88, 118, 121, 124, 125, 143, 144, 174, 176, 188, 191, 224, 237, 245, 255, 256, 293, 299], "q = (1, 0, 0) ≡ (0, 1, 1)": [117, 117, 118, 118, 134, 134, 188, 188, 190, 190, 212, 212, 233, 233, 242, 242, 275, 275]}, "dispersion_cm-1": {"(ζ, 0, 0)": {"ζ = 0": [0, 0, 0, 99, 133, 141, 143, 145, 145, 181, 183, 197, 214, 226, 256, 275, 295, 313], "ζ = 1/4*": [58, 58, 88, 117, 122, 141, 147, 150, 151, 172, 193, 202, 209, 228, 260, 274, 295, 306], "ζ = 1/2*": [92, 97, 115, 124, 134, 141, 151, 158, 175, 190, 205, 206, 217, 230, 263, 267, 293, 297], "ζ = 3/4*": [102, 112, 119, 125, 136, 146, 170, 176, 190, 201, 206, 211, 227, 231, 250, 254, 282, 287], "ζ = 1": [117, 117, 118, 118, 134, 134, 188, 188, 190, 190, 212, 212, 233, 233, 242, 242, 275, 275]}, "(0, ζ, 0)": {"ζ = 0": [0, 0, 0, 99, 133, 141, 143, 145, 145, 181, 183, 197, 214, 226, 256, 275, 295, 313], "ζ = 1/4*": [30, 36, 61, 98, 136, 139, 141, 144, 147, 176, 185, 207, 211, 228, 258, 274, 297, 313], "ζ = 1/2*": [57, 64, 99, 109, 133, 138, 141, 143, 147, 166, 193, 206, 219, 229, 261, 271, 301, 311], "ζ = 3/4*": [78, 81, 105, 126, 133, 138, 142, 142, 145, 160, 199, 203, 222, 224, 264, 268, 305, 309], "ζ = 1": [86, 86, 115, 115, 132, 132, 143, 143, 156, 156, 202, 202, 221, 221, 266, 266, 307, 307]}, "(0, 0, ζ)": {"ζ = 0": [0, 0, 0, 99, 133, 141, 143, 145, 145, 181, 183, 197, 214, 226, 256, 275, 295, 313], "ζ = 1/4*": [23, 35, 62, 109, 131, 132, 143, 152, 161, 177, 182, 202, 216, 226, 254, 274, 293, 311], "ζ = 1/2*": [47, 66, 109, 127, 133, 137, 142, 159, 174, 181, 182, 214, 219, 225, 248, 270, 287, 302], "ζ = 3/4*": [69, 87, 118, 124, 138, 141, 155, 178, 180, 195, 200, 221, 226, 231, 241, 262, 278, 286], "ζ = 1": [86, 86, 126, 126, 130, 130, 172, 172, 200, 200, 217, 217, 230, 230, 249, 249, 273, 273]}}, "density_of_states": {"bin_width_cm-1": 20, "percent_of_modes": [0, 0, 1, 2, 6, 9, 13, 11, 10, 9, 7, 10, 7, 5, 8, 3]}, "mean_frequency_cm-1": 186, "mean_frequency_by_element_cm-1": {"Ti": 236, "Ge": 160}, "debye_temperature_of_the_mean_frequency_K": 356, "widest_gap_cm-1": 0, "zero_point_energy_meV_per_atom": 34.5, "vibrational_free_energy_meV_per_atom": {"50 K": 34, "100 K": 32, "200 K": 16, "298 K": -11, "600 K": -134, "1000 K": -358}, "vibrational_entropy_J_per_K_mol_atoms": {"50 K": 1.9, "100 K": 8.7, "200 K": 21.3, "298 K": 30.3, "600 K": 47.0, "1000 K": 59.6}, "isochoric_heat_capacity_J_per_K_mol_atoms": {"50 K": 5.3, "100 K": 14.4, "200 K": 21.3, "298 K": 23.2, "600 K": 24.5, "1000 K": 24.8}, "isochoric_specific_heat_at_298_K_J_per_g_K": 0.36, "mean_on_site_force_constant_N_per_m": {"Ti": 165, "Ge": 122}, "rms_displacement_along_one_axis_at_298_K_Å": {"Ti": 0.065, "Ge": 0.076}, "rms_displacement_along_one_axis_at_0_K_Å": {"Ti": 0.04, "Ge": 0.04}, "rms_displacement_by_axis_at_298_K_Å": {"Ti": {"a": 0.063, "b": 0.069, "c": 0.061}, "Ge": {"a": 0.077, "b": 0.082, "c": 0.068}}}, "ground_state": {"method": "r²SCAN", "program": "dft", "energy_above_hull_meV_per_atom": 48, "magnetic_order": "none"}, "notes_on_the_results": {"notes": ["The zone's boundary is listed only where a wave doubles the cell. The softest mode there has 82% of its kinetic energy on Ge and 18% on Ti, and moves the atoms mostly along b. Ge moves furthest.", "The spectrum has no gap wider than 6 cm⁻¹.", "The remaining notes are on the crystal's structure and ground state.", "Another structure of this formula, one built by analogy with a form of HfGe₂, in space group Cmcm, lies 10 meV per atom below the crystal."]}, "run_times": {"this_property": ["r²SCAN single point (6 atoms, 1,080 k-points): 18 s on 4 vCPUs (AMD EPYC).", "r²SCAN single point, 48 runs: from 19 s (6 atoms, 1,080 k-points) to 4.2 min (36 atoms, 180 k-points) on 16 vCPUs (AMD EPYC), summing to 83 min.", "phonopy, phonon spectrum and thermal properties from given force constants (6 atoms): 2 s on 4 vCPUs (Intel Xeon).", "phonopy, phonon density of states from given force constants (6 atoms): 2 s on 4 vCPUs (Intel Xeon).", "phonopy, phonon dispersion from given force constants (6 atoms): 2 s on 4 vCPUs (Intel Xeon).", "Together these used 22 vCPU-hours."]}}